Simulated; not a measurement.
{"formula": "Ta2N", "space_group": "P-31m", "property": "surface energy and work function", "of": {"face": "(0 0 0 1)", "terminations": ["N, with 3 Ta at 1.21 Å beneath it as cut", "3 Ta, with 2 N at 1.25 Å beneath it as cut"]}, "method": {"name": "r²SCAN on a slab", "program": "dft", "known_error": "In our r²SCAN tests, work functions were 0.2 eV too low on average and up to 0.7 (37 faces of 16 crystals), and five elements' mean surface energies within 21% of measurement; compounds' are untested."}, "notes": ["The surface stress is rough: in our test on one face of a metal, it went from 0.8 to 1.9 N/m with the mesh and the thickness.", "The cut breaks 37.1 Ta–Ta (3.00 Å) and 12.4 Ta–N (2.14 Å) bonds per nm², for the two new faces together.", "The slab's two sides differ, so its energy and stress are their means, and any pair of numbers is in the order of the terminations.", "The slab is bare and stoichiometric. A learned potential (PET-OMat) chose its cut and starting positions, from which r²SCAN relaxed it, with its middle held. A reconstruction may have been missed, and no other thickness was tried.", "The values leave out spin–orbit coupling."], "structure": {"cell": {"a": 5.292, "c": 4.928}, "sites": [["Ta", "6k", 0.3333, 0, 0.2466], ["N", "1a", 0, 0, 0], ["N", "2d", "1/3", "2/3", 0.5]], "relaxed_in": "r²SCAN", "starting_structure": "a calculated one from the Materials Project", "slab": {"atoms": 27, "thickness_A": 14.8, "surface_cell": {"a": 5.29, "b": 5.29, "gamma": 120.0}}}, "values": {"mean_surface_energy_J_per_m2": 3.11, "work_function_eV": [5.11, 4.87], "mean_tensile_surface_stress_averaged_over_directions_N_per_m": 1.6, "outer_atoms_move_out_from_slab_middle_A": [{"N": -0.26}, {"Ta": -0.06}]}, "ground_state": {"method": "r²SCAN", "program": "dft", "energy_above_hull_meV_per_atom": 0, "magnetic_order": "none"}, "notes_on_the_results": {"notes": ["Another cut of this face gives 2.82 J/m²."]}, "run_times": {"this_property": ["The learned potential PET-OMat, first guess at the structure, which DFT may not use (9 atoms): 10 s on 4 vCPUs (Intel Xeon).", "The learned potential PET-OMat, screening and relaxations of candidate slabs, 3 runs (at most 112 atoms): from 56 s (1 face) to 3.6 min (12 faces) on 16 vCPUs (Intel Xeon), summing to 5.6 min.", "r²SCAN relaxation in a fixed cell, 6 runs (cell with vacuum): from 43 s (27 atoms, 49 k-points, 5 steps) to 30 min (90 atoms, 15 k-points, 6 steps) on 16 vCPUs (AMD EPYC), summing to 50 min.", "r²SCAN single point, 12 runs: from 7 s (9 atoms, 1,694 k-points) to 12 min (90 atoms, 32 k-points, cell with vacuum) on 16 vCPUs, summing to 23 min.", "Together these used 21 vCPU-hours.", "These runs were for 6 cuts of its faces together."]}}